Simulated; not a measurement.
{"formula": "Nb2Ni7", "space_group": "C2/m", "property": "relaxed structure and formation energy", "method": {"name": "r²SCAN", "program": "dft", "known_error": "On alloys and other crystals with few anions or none in our tests, it missed measured formation enthalpies by 0.05 eV per atom and volumes by 1.5% on average. Its competing phases and elements may have used any of our builds. Put on one zero, their energies agreed within 0.13 meV per atom in nine of ten, but about one magnetic run in fifty ended in another state."}, "notes": ["A learned potential took the relaxation's first steps, and DFT finished it. No distortion of lower symmetry was looked for, except any that an order of spins or orbitals brings, so the crystal may be unstable against one.", "The hull is built from a list of measured and predicted phases of these elements, in the same method. Most of those were relaxed by a learned potential and then loosely by DFT, which in a few left the potential's cell as it was.", "In our tests the cohesive energies of 22 transition metals missed by 0.4 eV per atom on average, and a compound carries its elements' errors in proportion.", "The states at the Fermi level are averaged over about 0.1 eV.", "A label such as Ni1 counts that element's sites, in the structure's order.", "The formation energy is relative to bcc Nb and ferromagnetic fcc Ni.", "Our list of phases has no other structure of this formula, so none was compared."], "values": {"formation_energy_eV_per_atom": -0.242, "energy_above_hull_meV_per_atom": 8, "cohesive_energy_eV_per_atom": 5.29, "band_gap_eV": 0.0, "states_at_fermi_level_per_eV_per_atom": 0.66, "unenhanced_sommerfeld_coefficient_mJ_per_K2_per_mol_of_atoms": 1.56, "density_g_per_cm3": 9.27, "volume_Å3_per_atom": 11.88, "magnetic_order": "none", "dimensions_of_bonding": 3, "is_polar": false, "nearest_neighbours_Å": {"Ni–Ni": 2.27, "Nb–Ni": 2.63}, "neighbours": {"Nb": "14 Ni at 2.63 to 2.80 Å and 2 Nb at 3.14 and 3.33 Å", "Ni1": "8 Ni (4 at 2.30 and 4 at 2.42 Å) and 4 Nb (2 at 2.74 and 2 at 2.78 Å) [icosahedron]", "Ni2": "8 Ni (2 at 2.27, 2 at 2.30 and 4 at 2.45 Å) and 4 Nb (2 at 2.77 and 2 at 2.80 Å) [icosahedron]", "Ni3": "8 Ni at 2.33 to 2.69 Å and 4 Nb at 2.63 to 2.76 Å"}, "lowest_mixture_of_other_formulas": [{"formula": "NbNi3", "space_group": "Pmmn", "share_of_atoms": 0.889, "formation_energy_eV_per_atom": -0.281, "structure_is_from": "the Materials Project"}, {"formula": "Ni", "share_of_atoms": 0.111}], "energy_above_that_mixture_meV_per_atom": 8}, "structure": {"cell": {"a": 4.537, "b": 8.001, "c": 6.168, "beta": 107.24}, "sites": [["Nb", "4i", 0.387, 0, 0.7334], ["Ni", "2a", 0, 0, 0], ["Ni", "4e", 0.25, 0.25, 0], ["Ni", "8j", 0.1412, 0.1601, 0.3482]], "relaxed_in": "r²SCAN", "before_relaxation": {"source": "a calculated one, made by putting other elements into a structure from the Materials Project or the Crystallography Open Database and relaxing it with the learned potential PET-OMat", "space_group": "C2/m", "cell": {"a": 4.59, "b": 8.044, "c": 6.175, "beta": 106.08}, "sites": [["Nb", "4i", 0.3921, 0, 0.7298], ["Ni", "2a", 0, 0, 0], ["Ni", "4e", 0.25, 0.25, 0], ["Ni", "8j", 0.1336, 0.1607, 0.348]]}}, "notes_on_the_results": {"notes": ["No lower state came from starting with parallel or opposed spins."]}, "run_times": {"relaxation_and_ground_state": ["The learned potential PET-OMat, first guess at the structure, which DFT may not use (9 atoms): 10 s on 4 vCPUs (Intel Xeon).", "r²SCAN single point, 11 runs: from 8 s (9 atoms, 320 k-points, light settings) to 1.7 min (9 atoms, 320 k-points, spin-polarised, light settings) on 4 vCPUs, summing to 5.6 min.", "r²SCAN single point, 2 runs (spin-polarised, light settings): 6 s (9 atoms, 320 k-points) and 15 s (18 atoms, 160 k-points) on 16 vCPUs (AMD EPYC).", "r²SCAN relaxation (9 atoms, 384 k-points, 7 steps): 39 s on 4 vCPUs (Intel Xeon 6975P-C).", "r²SCAN single point with band energies (9 atoms, 486 k-points, bands at 638 k-points): 45 s on 4 vCPUs (Intel Xeon 6975P-C).", "Together these used 34 vCPU-minutes."]}}